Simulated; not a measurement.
{"formula": "Tl2(IO3)3", "space_group": "P-1", "property": "point defect", "of": {"defect": "Cl on O's site", "site": ["O", "2i", 0.4145, 0.1987, 0.4112]}, "method": {"name": "DD-RSH-CAM supercell at one k-point, with the atoms held where r²SCAN left them after a search in PBEsol, and corrected for its size", "program": "VASP 6.6.1, with our DFT code for the band gap and the permittivities, our DFT code for the step to the valence-band top, and pydefect 0.10.1 for the correction", "known_error": "Seventeen donors' levels were 0.19 eV from measured ones on average, but the six deeper than 0.1 eV were 0.4 off and the worst 1.7. Any check of this hybrid's levels against measurement, here or in the notes, used r²SCAN's step from the supercell's highest filled level to the valence-band top. None was repeated with the hybrid's own step, which is used here. That step is calculated in our DFT code, and is taken to be the same in VASP."}, "notes": ["Only the nearest neighbours are listed, so longer bonds may be left out.", "In our tests on nine oxides of Zn, Cd or main-group metals, DD-RSH-CAM's gap was always wider than the measured one, by 0.7 eV on average. So this gap may be too wide, and levels may lie nearer one edge or both than is given.", "The remaining notes are on the crystal's structure and ground state.", "The gap in r²SCAN is typically 20 to 30% too narrow, by our tests."], "caution": "Some of these results are doubtful; see the notes after them.", "structure": {"cell": {"a": 7.129, "b": 7.147, "c": 10.664, "alpha": 87.61, "beta": 72.51, "gamma": 72.22}, "sites": [["Tl", "1a", 0, 0, 0], ["Tl", "1e", 0.5, 0.5, 0], ["Tl", "2i", 0.1652, 0.0381, 0.5979], ["I", "2i", 0.034, 0.5246, 0.8108], ["I", "2i", 0.4129, 0.4474, 0.3686], ["I", "2i", 0.4463, 0.9645, 0.1926], ["O", "2i", 0.0426, 0.5487, 0.3213], ["O", "2i", 0.081, 0.2112, 0.1817], ["O", "2i", 0.1577, 0.5466, 0.0491], ["O", "2i", 0.2859, 0.1461, 0.8118], ["O", "2i", 0.3219, 0.8375, 0.326], ["O", "2i", 0.3384, 0.5608, 0.61], ["O", "2i", 0.4145, 0.1987, 0.4112], ["O", "2i", 0.4335, 0.827, 0.0536], ["O", "2i", 0.4665, 0.6195, 0.8097]], "relaxed_in": "r²SCAN", "starting_structure": "a calculated one from the Materials Project"}, "values": {"host_band_gap_eV": 3.84, "stable_charges": [1, -1], "transition_levels": [{"charges": "+1/-1", "above_valence_band_eV": 2.61, "below_conduction_band_eV": 1.24}]}, "ground_state": {"method": "r²SCAN", "program": "our DFT code", "energy_above_hull_meV_per_atom": 0, "magnetic_order": "none"}, "notes_on_the_results": {"notes": ["Charges from +1 to −1 were calculated, in a supercell of 84 atoms whose images lie 11.5 Å apart. There, at one mean-value k-point, away from Γ, VASP relaxed 13 defect structures with PBEsol, and then, with r²SCAN, the best at each charge that the defect held. A relaxation stops, often at its first step in the second functional, once it is predicted to gain under 4 meV more in the first or 8 meV in the second, and that gain is counted. One that runs out of steps may have up to 50 meV left. The size correction (after Kumagai and Oba) uses a static permittivity of 11.2 to 18.8 by axis. Of three sites it is on the one that is lowest at a charge of +1, by 0.03 and 0.29 eV in PBEsol. Its other charges were started only there, and on another site its levels may differ. Of the nine sites that O has, only three were calculated.", "VASP then ran DD-RSH-CAM on four of the defect's structures and on the perfect cell, with the atoms held. Those are the states that were stable in r²SCAN or might become so, and the hybrid hasn't tested any other charge. The valence-band top is the perfect cell's highest level, moved by DD-RSH-CAM's own step from its k-point to the true top, and the gap of 3.8 eV is DD-RSH-CAM's by our DFT code. These values leave out spin–orbit coupling, which hardly changes the ground state's gap. The step from the perfect cell's highest filled level to the valence-band top is 0.18 eV, by two DD-RSH-CAM runs in our DFT code on r²SCAN's structures: the perfect supercell at its one k-point, and the crystal's own cell on a k-mesh. Having only one k-point shifts that level, usually downwards through the exact exchange, and counting the step from it cancels that error. DD-RSH-CAM's share of exact exchange falls from 100% at short range to 23% at long range, which is the inverse of the crystal's electronic permittivity, and is half way between at 0.4 Å.", "As the Fermi level rises through the gap, the defect's charge goes from +1 to −1. (+1/−1) lies 2.61 eV above the valence-band top and 1.24 eV below the conduction-band bottom. It takes more than one electron at once (negative U), and there the charge 0 lies 0.17 eV higher.", "Counting from the valence-band top, the study from r²SCAN's energies, in HSE06's gap of 3.0 eV, has (+1/0) at 1.92 eV; (0/−1) at 2.09 eV. That puts (+1/0) 1.04 eV and (0/−1) 0.87 eV below HSE06's conduction-band bottom. That study's energy at a charge of 0 isn't plain r²SCAN's, whose self-interaction tends to spread a carrier. The trapped electron's energy is taken from its orbital, as calculated in the same structure without that carrier. Not all of that study's levels are settled.", "At a charge of +1, it has 1 I at 2.53 Å, 1 Tl at 3.04 Å and 1 O at 3.05 Å, where O had 1 I at 1.81 Å, 1 O at 2.68 Å and 1 Tl at 2.72 Å. At a charge of −1, it has 1 I at 2.69 Å, 2 Tl at 2.81 to 3.17 Å and 3 O at 2.92 to 3.19 Å, where O had 2 I at 1.81 to 2.84 Å, 2 Tl at 2.72 to 2.93 Å and 2 O at 3.09 to 3.24 Å (of which 1 I is now 3.42 Å away), and lies 1.7 Å off the site, and one O atom has moved 1.4 Å away from the defect's site.", "At a charge of −1, DD-RSH-CAM leaves a force of 1.1 eV/Å, net of any in the perfect cell, on an atom, so that state might gain up to some tenths of an eV by relaxing. With self-interaction taken out, the study in r²SCAN traps an electron 1.04 eV from the conduction-band bottom, at a charge of 0. Methods can differ by half an eV or more on such a carrier, even on one structure."]}, "run_times": {"this_property": ["Our DFT code, r²SCAN DFPT permittivity and Born charges with their ground state (28 atoms, 32 k-points, further k-points of its own for the field's response): 35 s on 16 vCPUs (AMD EPYC).", "Our DFT code, RPA@r²SCAN dielectric matrix at one q-point with its ground state (28 atoms, 2 k-points, 2,055 empty bands, 150 eV screening cutoff): 55 s on 16 vCPUs (AMD EPYC).", "Our DFT code, DD-RSH-CAM single point (28 atoms, 24 k-points): 4.6 min on 32 vCPUs (Intel Xeon).", "Our DFT code, DD-RSH-CAM's screened stand-in single point with band energies (28 atoms, 24 k-points, bands at 5 k-points): 8.5 min on 32 vCPUs (Intel Xeon).", "Our DFT code, r²SCAN single point, 2 runs (28 atoms): 10 s (24 k-points) and 15 s (90 k-points) on 16 vCPUs.", "Our DFT code, HSE06 single point with band energies (28 atoms, 24 k-points, bands at 5 k-points): 4.7 min on 32 vCPUs (Intel Xeon).", "Our DFT code, r²SCAN single point with band energies (28 atoms, 48 k-points, bands at 4 k-points): 11 s on 16 vCPUs (AMD EPYC).", "Our DFT code, r²SCAN DFPT Γ-point phonons, permittivity and Born charges with their ground state (28 atoms, 32 k-points, further k-points of its own for the field's response): 96 s on 16 vCPUs (AMD EPYC).", "pydefect, finite-size charge corrections, 26 runs: 2 to 4 s each on 4 vCPUs, summing to 67 s.", "Our DFT code, DD-RSH-CAM single point of the perfect supercell for the step to the valence-band top (84 atoms, 1 k-point): 51 s on 16 vCPUs (Intel Xeon).", "Our DFT code, DD-RSH-CAM single point with band edges for the step to the valence-band top (28 atoms, 48 k-points): 3.0 min on 16 vCPUs (Intel Xeon).", "Its runs, timed or not, include those on the perfect crystal, and the semilocal search for the defect's structures."]}}